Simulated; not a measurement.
{"material": "Al₀.₁₈₇₅Ga₀.₈₁₂₅N/Al₀.₀₆₂₅Ga₀.₉₃₇₅N on ZnO(0001)", "family": "junctions of wurtzite nitrides and oxides", "design": {"substrate": "ZnO", "face": "0001", "first": "Al0.1875Ga0.8125N", "second": "Al0.0625Ga0.9375N"}, "junction": "Al₀.₁₈₇₅Ga₀.₈₁₂₅N/Al₀.₀₆₂₅Ga₀.₉₃₇₅N on ZnO(0001)", "substrate": "ZnO", "face": "0001", "method": "VASP. Each layer is strained to the substrate's lattice and relaxed in r²SCAN+rVV10. Its band edges are HSE06's, plus the shift that spin–orbit coupling gives the valence edge in r²SCAN. A superlattice of the two, relaxed in r²SCAN, lines them up. An alloy's conduction edge is the centre of its lowest unfolded valley.", "check_against_measurements": {"summary": "Against ten measured wurtzite junctions, all with GaN or ZnO as one side, changes in the barrier for holes were worse than predicting none. That comes from ScAlN on GaN, which missed a second-hand value (Jin et al., 2020, as quoted by Lonergan et al., 2026) by 0.79 eV. Our DFT code gives the same barrier within 0.01, and the cause is unchecked. Scandium was left out of these rules after that was seen. The other nine missed by 0.07 on average, where their measured barriers average only 0.11 and none is over 0.25, so they miss the bar too. Of four barriers for electrons, two came out at about half the measured value, and one at over twice it. Larger barriers are unchecked, and the gaps weren't scored.", "properties": {"barrier for electrons": {"bar": "missed, with only four measured junctions against the six needed, which were 0.18 eV off on barriers that average 0.33", "least_change_taken_as_resolved": "0.35 eV"}, "barrier for holes": {"bar": "missed, with an error in a change of 0.25 eV, or 0.09 without one junction with scandium, where predicting no change has 0.17 and the bar is half of that", "least_change_taken_as_resolved": "0.35 eV"}}, "failed": {"barrier for holes, counting one junction with scandium, which was then left out of the family": "an error in a change of 0.25 eV, against a bar of 0.09 and 0.17 for predicting no change"}}, "limits": "The atoms are at rest and the interfaces abrupt. Each layer is taken as coherent and uniform, whether or not it could be grown so. This method's gaps are mostly too small, by up to about 0.3 eV in cubic III–V compounds, 0.5 in cubic II–VI ones and 0.9 in ZnO, so it can close a narrow gap that is really open. On this polar face the layers' polarisation gives them fields. The barriers are the steps at the interfaces, without those. An alloy's small cell can split its top valence bands without any strain, which lifts its valence edge. The small cell also mixes the valleys, so the conduction edge can lie 0.3 eV above the cell's lowest level, and is then uncertain by about 0.1. The line-up is the mean over two cuts of the alloy's cell, of which the first is shown.", "definition": "A barrier is the step in energy that a carrier meets in passing from the first layer into the second, as the mean of the superlattice's two interfaces. For electrons it is the second layer's conduction edge less the first's, and for holes the first layer's valence edge less the second's.", "barriers_eV": {"HSE06": {"electrons": -0.131, "holes": -0.072}, "HSE06 with spin–orbit coupling": {"electrons": -0.131, "holes": -0.071}}, "alignment_as_calculated": "of type I, with both carriers in the second layer, though its smaller barrier is near enough to zero for the method's error to change the type", "fields_along_0001_in_the_superlattices_layers_MV_per_cm": [0.5, -0.6], "first_layer": {"material": "Al0.1875Ga0.8125N", "cell": "one special quasirandom structure of 32 atoms", "unstrained_a_by_Vegards_law_A": 3.167, "mean_strain_in_plane_percent": 1.93, "strain_along_growth_axis_percent": -0.86, "mean_tensile_stress_in_plane_GPa": 8.4, "mean_bond_lengths_A": {"Al–N": 1.915, "Ga–N": 1.965}, "band_gap_eV": {"HSE06": 3.343, "HSE06 with spin–orbit coupling": 3.342}, "HSE06_valleys_above_conduction_edge_eV": {"Γ": [0.0], "U": [2.08, 2.09, 2.08], "M": [2.71, 2.73, 2.71], "K": [3.08]}, "r2SCAN_splitting_of_top_two_valence_bands_by_strain_and_the_cells_low_symmetry_eV": 0.119, "structure_before_relaxing": {"cell_A": [[6.456, 0.0, 0.0], [-3.228, 5.591, 0.0], [0.0, 0.0, 10.167]], "symbols": ["Al", "N", "Ga", "N", "Ga", "N", "Ga", "N", "Ga", "N", "Ga", "N", "Ga", "N", "Ga", "N", "Al", "N", "Ga", "N", "Ga", "N", "Ga", "N", "Ga", "N", "Al", "N", "Ga", "N", "Ga", "N"], "positions_A": [[0.0, 1.864, 1.271], [0.0, 1.864, 3.177], [1.614, 0.932, 3.813], [1.614, 0.932, 0.635], [0.0, 1.864, 6.354], [0.0, 1.864, 8.261], [1.614, 0.932, 8.896], [1.614, 0.932, 5.719], [-1.614, 4.659, 1.271], [-1.614, 4.659, 3.177], [0.0, 3.727, 3.813], [0.0, 3.727, 0.635], [-1.614, 4.659, 6.354], [-1.614, 4.659, 8.261], [0.0, 3.727, 8.896], [0.0, 3.727, 5.719], [3.228, 1.864, 1.271], [3.228, 1.864, 3.177], [4.842, 0.932, 3.813], [4.842, 0.932, 0.635], [3.228, 1.864, 6.354], [3.228, 1.864, 8.261], [4.842, 0.932, 8.896], [4.842, 0.932, 5.719], [1.614, 4.659, 1.271], [1.614, 4.659, 3.177], [3.228, 3.727, 3.813], [3.228, 3.727, 0.635], [1.614, 4.659, 6.354], [1.614, 4.659, 8.261], [3.228, 3.727, 8.896], [3.228, 3.727, 5.719]]}, "structure_after_relaxing": {"cell_A": [[6.456, 0.0, 0.0], [-3.228, 5.591, 0.0], [0.0, 0.0, 10.195]], "symbols": ["Al", "N", "Ga", "N", "Ga", "N", "Ga", "N", "Ga", "N", "Ga", "N", "Ga", "N", "Ga", "N", "Al", "N", "Ga", "N", "Ga", "N", "Ga", "N", "Ga", "N", "Al", "N", "Ga", "N", "Ga", "N"], "positions_A": [[-0.0, 1.862, 1.255], [0.0, 1.864, 3.148], [1.614, 0.938, 3.784], [1.617, 0.972, 0.698], [0.0, 1.861, 6.356], [0.0, 1.861, 8.311], [1.616, 0.934, 8.924], [1.614, 0.934, 5.741], [-1.616, 4.657, 1.266], [-1.649, 4.639, 3.221], [-0.0, 3.722, 3.796], [-0.0, 3.689, 0.677], [-1.62, 4.658, 6.344], [-1.616, 4.662, 8.307], [-0.0, 3.727, 8.913], [-0.0, 3.725, 5.751], [3.228, 1.865, 1.267], [3.228, 1.907, 3.168], [4.842, 0.938, 3.784], [4.839, 0.972, 0.698], [3.228, 1.868, 6.345], [3.228, 1.863, 8.301], [4.84, 0.934, 8.924], [4.842, 0.934, 5.741], [1.616, 4.657, 1.266], [1.649, 4.639, 3.221], [3.228, 3.722, 3.793], [3.228, 3.685, 0.672], [1.62, 4.658, 6.344], [1.616, 4.662, 8.307], [3.228, 3.725, 8.916], [3.228, 3.724, 5.695]]}}, "second_layer": {"material": "Al0.0625Ga0.9375N", "cell": "one special quasirandom structure of 32 atoms", "unstrained_a_by_Vegards_law_A": 3.177, "mean_strain_in_plane_percent": 1.61, "strain_along_growth_axis_percent": -0.73, "mean_tensile_stress_in_plane_GPa": 7.0, "mean_bond_lengths_A": {"Al–N": 1.912, "Ga–N": 1.963}, "band_gap_eV": {"HSE06": 3.141, "HSE06 with spin–orbit coupling": 3.141}, "HSE06_valleys_above_conduction_edge_eV": {"Γ": [0.0], "U": [2.23, 2.23, 2.23], "M": [2.93, 2.93, 2.93], "K": [3.29]}, "r2SCAN_splitting_of_top_two_valence_bands_by_strain_and_the_cells_low_symmetry_eV": 0.094, "structure_before_relaxing": {"cell_A": [[6.456, 0.0, 0.0], [-3.228, 5.591, 0.0], [0.0, 0.0, 10.238]], "symbols": ["Al", "N", "Ga", "N", "Ga", "N", "Ga", "N", "Ga", "N", "Ga", "N", "Ga", "N", "Ga", "N", "Ga", "N", "Ga", "N", "Ga", "N", "Ga", "N", "Ga", "N", "Ga", "N", "Ga", "N", "Ga", "N"], "positions_A": [[0.0, 1.864, 1.28], [0.0, 1.864, 3.199], [1.614, 0.932, 3.839], [1.614, 0.932, 0.64], [0.0, 1.864, 6.399], [0.0, 1.864, 8.318], [1.614, 0.932, 8.958], [1.614, 0.932, 5.759], [-1.614, 4.659, 1.28], [-1.614, 4.659, 3.199], [0.0, 3.727, 3.839], [0.0, 3.727, 0.64], [-1.614, 4.659, 6.399], [-1.614, 4.659, 8.318], [0.0, 3.727, 8.958], [0.0, 3.727, 5.759], [3.228, 1.864, 1.28], [3.228, 1.864, 3.199], [4.842, 0.932, 3.839], [4.842, 0.932, 0.64], [3.228, 1.864, 6.399], [3.228, 1.864, 8.318], [4.842, 0.932, 8.958], [4.842, 0.932, 5.759], [1.614, 4.659, 1.28], [1.614, 4.659, 3.199], [3.228, 3.727, 3.839], [3.228, 3.727, 0.64], [1.614, 4.659, 6.399], [1.614, 4.659, 8.318], [3.228, 3.727, 8.958], [3.228, 3.727, 5.759]]}, "structure_after_relaxing": {"cell_A": [[6.456, 0.0, 0.0], [-3.228, 5.591, 0.0], [0.0, 0.0, 10.261]], "symbols": ["Al", "N", "Ga", "N", "Ga", "N", "Ga", "N", "Ga", "N", "Ga", "N", "Ga", "N", "Ga", "N", "Ga", "N", "Ga", "N", "Ga", "N", "Ga", "N", "Ga", "N", "Ga", "N", "Ga", "N", "Ga", "N"], "positions_A": [[0.0, 1.864, 1.266], [0.0, 1.864, 3.167], [1.608, 0.935, 3.824], [1.578, 0.953, 0.674], [0.0, 1.864, 6.4], [0.0, 1.864, 8.352], [1.612, 0.933, 8.974], [1.612, 0.933, 5.781], [-1.613, 4.66, 1.267], [-1.614, 4.659, 3.221], [-0.0, 3.721, 3.824], [0.0, 3.686, 0.674], [-1.612, 4.66, 6.398], [-1.611, 4.661, 8.357], [-0.0, 3.725, 8.974], [-0.0, 3.725, 5.781], [3.228, 1.863, 1.267], [3.228, 1.864, 3.221], [4.848, 0.935, 3.824], [4.878, 0.953, 0.674], [3.228, 1.862, 6.398], [3.228, 1.86, 8.357], [4.844, 0.933, 8.974], [4.844, 0.933, 5.781], [1.613, 4.66, 1.267], [1.614, 4.659, 3.221], [3.228, 3.727, 3.833], [3.228, 3.727, 0.655], [1.612, 4.66, 6.398], [1.611, 4.661, 8.357], [3.228, 3.727, 8.964], [3.228, 3.727, 5.79]]}}, "superlattice_before_relaxing": {"cell_A": [[6.456, 0.0, 0.0], [-3.228, 5.591, 0.0], [0.0, 0.0, 30.685]], "symbols": ["Al", "N", "Ga", "N", "Ga", "N", "Ga", "N", "Ga", "N", "Ga", "N", "Ga", "N", "Ga", "N", "Al", "N", "Ga", "N", "Ga", "N", "Ga", "N", "Ga", "N", "Al", "N", "Ga", "N", "Ga", "N", "Al", "N", "Ga", "N", "Ga", "N", "Ga", "N", "Al", "N", "Ga", "N", "Ga", "N", "Al", "N", "Al", "N", "Ga", "N", "Ga", "N", "Ga", "N", "Ga", "N", "Ga", "N", "Ga", "N", "Ga", "N", "Ga", "N", "Ga", "N", "Ga", "N", "Ga", "N", "Ga", "N", "Ga", "N", "Ga", "N", "Ga", "N", "Al", "N", "Ga", "N", "Ga", "N", "Ga", "N", "Ga", "N", "Ga", "N", "Ga", "N", "Ga", "N"], "positions_A": [[-0.0, 1.862, 1.255], [-0.0, 1.864, 3.148], [1.614, 0.938, 3.784], [1.617, 0.972, 0.698], [-0.0, 1.861, 6.356], [0.0, 1.861, 8.311], [1.616, 0.934, 8.924], [1.614, 0.934, 5.741], [-1.616, 4.657, 1.266], [-1.649, 4.639, 3.221], [-0.0, 3.722, 3.796], [-0.0, 3.689, 0.677], [-1.62, 4.658, 6.344], [-1.616, 4.662, 8.307], [-0.0, 3.727, 8.913], [-0.0, 3.725, 5.751], [3.228, 1.865, 1.267], [3.228, 1.907, 3.168], [4.842, 0.938, 3.784], [4.839, 0.972, 0.698], [3.228, 1.868, 6.345], [3.228, 1.863, 8.301], [4.84, 0.934, 8.924], [4.842, 0.934, 5.741], [1.616, 4.657, 1.266], [1.649, 4.639, 3.221], [3.228, 3.722, 3.793], [3.228, 3.685, 0.672], [1.62, 4.658, 6.344], [1.616, 4.662, 8.307], [3.228, 3.725, 8.916], [3.228, 3.724, 5.695], [-0.0, 1.862, 11.45], [-0.0, 1.864, 13.344], [1.614, 0.938, 13.979], [1.617, 0.972, 10.893], [-1.616, 4.657, 11.461], [-1.649, 4.639, 13.417], [-0.0, 3.722, 13.991], [-0.0, 3.689, 10.872], [3.228, 1.865, 11.462], [3.228, 1.907, 13.364], [4.842, 0.938, 13.979], [4.839, 0.972, 10.893], [1.616, 4.657, 11.461], [1.649, 4.639, 13.417], [3.228, 3.722, 13.989], [3.228, 3.685, 10.868], [0.0, 1.864, 16.559], [0.0, 1.864, 18.46], [1.608, 0.935, 19.117], [1.578, 0.953, 15.968], [0.0, 1.864, 21.693], [0.0, 1.864, 23.645], [1.612, 0.933, 24.267], [1.612, 0.933, 21.074], [-1.613, 4.66, 16.56], [-1.614, 4.659, 18.514], [-0.0, 3.721, 19.117], [0.0, 3.686, 15.968], [-1.612, 4.66, 21.691], [-1.611, 4.661, 23.65], [0.0, 3.725, 24.267], [0.0, 3.725, 21.074], [3.228, 1.863, 16.56], [3.228, 1.864, 18.514], [4.848, 0.935, 19.117], [4.878, 0.953, 15.968], [3.228, 1.862, 21.691], [3.228, 1.86, 23.65], [4.844, 0.933, 24.267], [4.844, 0.933, 21.074], [1.613, 4.66, 16.56], [1.614, 4.659, 18.514], [3.228, 3.727, 19.127], [3.228, 3.727, 15.948], [1.612, 4.66, 21.691], [1.611, 4.661, 23.65], [3.228, 3.727, 24.257], [3.228, 3.727, 21.083], [0.0, 1.864, 26.82], [0.0, 1.864, 28.721], [1.608, 0.935, 29.378], [1.578, 0.953, 26.229], [-1.613, 4.66, 26.821], [-1.614, 4.659, 28.775], [-0.0, 3.721, 29.378], [0.0, 3.686, 26.229], [3.228, 1.863, 26.821], [3.228, 1.864, 28.775], [4.848, 0.935, 29.378], [4.878, 0.953, 26.229], [1.613, 4.66, 26.821], [1.614, 4.659, 28.775], [3.228, 3.727, 29.388], [3.228, 3.727, 26.209]]}, "superlattice_after_relaxing": {"cell_A": [[6.456, 0.0, 0.0], [-3.228, 5.591, 0.0], [0.0, 0.0, 30.685]], "symbols": ["Al", "N", "Ga", "N", "Ga", "N", "Ga", "N", "Ga", "N", "Ga", "N", "Ga", "N", "Ga", "N", "Al", "N", "Ga", "N", "Ga", "N", "Ga", "N", "Ga", "N", "Al", "N", "Ga", "N", "Ga", "N", "Al", "N", "Ga", "N", "Ga", "N", "Ga", "N", "Al", "N", "Ga", "N", "Ga", "N", "Al", "N", "Al", "N", "Ga", "N", "Ga", "N", "Ga", "N", "Ga", "N", "Ga", "N", "Ga", "N", "Ga", "N", "Ga", "N", "Ga", "N", "Ga", "N", "Ga", "N", "Ga", "N", "Ga", "N", "Ga", "N", "Ga", "N", "Al", "N", "Ga", "N", "Ga", "N", "Ga", "N", "Ga", "N", "Ga", "N", "Ga", "N", "Ga", "N"], "positions_A": [[0.0, 1.862, 1.248], [0.0, 1.864, 3.14], [1.615, 0.938, 3.777], [1.614, 0.974, 0.683], [0.0, 1.862, 6.353], [0.0, 1.861, 8.311], [1.616, 0.935, 8.929], [1.614, 0.935, 5.735], [-1.617, 4.658, 1.255], [-1.65, 4.639, 3.212], [-0.0, 3.722, 3.787], [-0.0, 3.685, 0.665], [-1.62, 4.658, 6.34], [-1.617, 4.662, 8.306], [-0.0, 3.728, 8.918], [-0.0, 3.725, 5.744], [3.228, 1.865, 1.253], [3.228, 1.906, 3.156], [4.841, 0.938, 3.777], [4.842, 0.974, 0.683], [3.228, 1.869, 6.341], [3.228, 1.864, 8.301], [4.84, 0.935, 8.929], [4.842, 0.935, 5.735], [1.617, 4.658, 1.255], [1.65, 4.639, 3.212], [3.228, 3.721, 3.785], [3.228, 3.685, 0.662], [1.62, 4.658, 6.34], [1.617, 4.662, 8.306], [3.228, 3.725, 8.922], [3.228, 3.725, 5.688], [-0.0, 1.862, 11.457], [0.0, 1.864, 13.348], [1.611, 0.941, 13.999], [1.617, 0.973, 10.899], [-1.615, 4.659, 11.474], [-1.648, 4.64, 13.432], [-0.0, 3.718, 14.008], [-0.0, 3.69, 10.879], [3.228, 1.864, 11.472], [3.228, 1.905, 13.376], [4.845, 0.941, 13.999], [4.839, 0.973, 10.899], [1.615, 4.659, 11.474], [1.648, 4.64, 13.432], [3.228, 3.721, 13.999], [3.228, 3.686, 10.878], [0.0, 1.863, 16.557], [0.0, 1.862, 18.457], [1.609, 0.933, 19.108], [1.578, 0.955, 15.963], [0.0, 1.863, 21.687], [0.0, 1.864, 23.646], [1.611, 0.933, 24.271], [1.612, 0.932, 21.07], [-1.619, 4.656, 16.543], [-1.616, 4.658, 18.503], [0.0, 3.721, 19.106], [-0.0, 3.682, 15.968], [-1.612, 4.66, 21.688], [-1.611, 4.66, 23.653], [0.0, 3.724, 24.273], [0.0, 3.725, 21.069], [3.228, 1.868, 16.549], [3.228, 1.865, 18.506], [4.847, 0.933, 19.108], [4.878, 0.955, 15.963], [3.228, 1.861, 21.688], [3.228, 1.86, 23.653], [4.845, 0.933, 24.271], [4.844, 0.932, 21.07], [1.619, 4.656, 16.543], [1.616, 4.658, 18.503], [3.228, 3.727, 19.12], [3.228, 3.723, 15.896], [1.612, 4.66, 21.688], [1.611, 4.66, 23.653], [3.228, 3.727, 24.262], [3.228, 3.727, 21.081], [0.0, 1.863, 26.829], [0.0, 1.862, 28.732], [1.609, 0.939, 29.397], [1.577, 0.953, 26.237], [-1.613, 4.661, 26.833], [-1.613, 4.663, 28.792], [0.0, 3.719, 29.39], [-0.0, 3.686, 26.24], [3.228, 1.861, 26.828], [3.228, 1.861, 28.783], [4.847, 0.939, 29.397], [4.879, 0.953, 26.237], [1.613, 4.662, 26.833], [1.613, 4.663, 28.792], [3.228, 3.724, 29.394], [3.228, 3.728, 26.22]]}, "run_times": ["r²SCAN+rVV10 relaxation of a strained layer in VASP, 2 runs (32 atoms): 1,230 to 1,373 s each on 16 vCPUs (AMD EPYC, Intel Xeon).", "r²SCAN and HSE06 levels of a strained layer in VASP, 2 runs (32 atoms): 3,445 to 4,816 s each on 16 vCPUs (AMD EPYC, Intel Xeon).", "r²SCAN levels of a strained layer, without and with spin–orbit coupling, in VASP, 2 runs (32 atoms): 830 to 1,017 s each on 16 vCPUs (AMD EPYC, Intel Xeon).", "r²SCAN relaxation of the superlattice in VASP, 2 runs (96 atoms): 695 to 1,563 s each on 60 vCPUs (AMD EPYC, Intel Xeon)."]}